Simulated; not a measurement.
{"formula": "C14H14O3", "space_group": "P-1", "property": "refractive index and optical absorption", "method": {"name": "r²SCAN+rVV10 by independent particles, moved to HSE06's gap, without excitons, local fields, phonons or spin–orbit coupling", "program": "dft", "known_error": "In our tests on three crystals of molecules or rare-gas atoms the refractive index was 6 to 9% too high, partly because their relaxed cells are denser than the measured ones."}, "notes": ["Local fields, which are strong in a molecule or a molecular ion, would lower the index most along its bonds, and can halve the birefringence, though they hardly changed a carbonate's.", "The onsets rest on HSE06's gap, which is too narrow in such crystals, and leave out excitons, which lower a real edge and so take back much of that error, or reverse it. In our two tests, that gap lay 0.3 and 0.4 eV above the measured edge of absorption.", "Coordinates of k are in the reciprocal axes of the conventional cell.", "The remaining notes are on the crystal's structure and ground state.", "In a crystal of molecules, the gap in r²SCAN+rVV10 was typically 35 to 45% narrower than by G₀W₀ in our tests."], "structure": {"cell": {"a": 7.07, "b": 7.41, "c": 10.522, "alpha": 88.47, "beta": 74.18, "gamma": 76.09}, "sites": [["C", "2i", 0.0126, 0.2103, 0.2898], ["C", "2i", 0.0688, 0.4718, 0.1573], ["C", "2i", 0.053, 0.4047, 0.7399], ["C", "2i", 0.1015, 0.2783, 0.1708], ["C", "2i", 0.1114, 0.669, 0.6032], ["C", "2i", 0.1478, 0.4733, 0.617], ["C", "2i", 0.2035, 0.7387, 0.4814], ["C", "2i", 0.2268, 0.1486, 0.0558], ["C", "2i", 0.2787, 0.3559, 0.5081], ["C", "2i", 0.3277, 0.6269, 0.375], ["C", "2i", 0.3705, 0.4277, 0.3863], ["C", "2i", 0.3897, 0.6618, 0.8512], ["C", "2i", 0.4107, 0.7229, 0.2525], ["C", "2i", 0.5016, 0.2917, 0.284], ["H", "2i", 0.0347, 0.0614, 0.3009], ["H", "2i", 0.1348, 0.5284, 0.0641], ["H", "2i", 0.179, 0.1516, 0.6854], ["H", "2i", 0.1675, 0.1773, 0.9696], ["H", "2i", 0.174, 0.8886, 0.4736], ["H", "2i", 0.229, 0.0047, 0.0813], ["H", "2i", 0.2859, 0.5764, 0.8461], ["H", "2i", 0.3032, 0.792, 0.9053], ["H", "2i", 0.3832, 0.1625, 0.0253], ["H", "2i", 0.3581, 0.6881, 0.1698], ["H", "2i", 0.3607, 0.8729, 0.2712], ["H", "2i", 0.4178, 0.1158, 0.4316], ["H", "2i", 0.4242, 0.3114, 0.7792], ["H", "2i", 0.4963, 0.5851, 0.903], ["O", "2i", 0.0786, 0.2217, 0.7622], ["O", "2i", 0.3148, 0.1737, 0.5238], ["O", "2i", 0.4682, 0.8797, 0.6941]], "relaxed_in": "r²SCAN+rVV10", "starting_structure": "a measured one from the Crystallography Open Database"}, "values": {"refractive_index_at_long_wavelengths": 1.9, "electronic_permittivity": 3.68, "refractive_index_at_589_nm": 2.02, "refractive_index_at_589_nm_by_polarisation": {"at 20° from a": 1.58, "at 15° from b": 2.02, "at 39° from c": 2.47}, "birefringence_at_long_wavelengths": 0.656, "birefringence_at_589_nm": 0.895, "abbe_number": 6.8, "onset_of_direct_absorption_at_1_per_μm_eV": 2.89, "onset_above_band_gap_eV": 0.05, "onset_of_direct_absorption_at_10_per_μm_eV": 2.99, "direct_absorption_at_589_nm_per_μm": 0, "efficiency_of_an_ideal_solar_cell_0.5_μm_thick_by_direct_absorption_percent": 5.3}, "ground_state": {"method": "r²SCAN+rVV10", "program": "dft", "energy_above_hull_meV_per_atom": 143, "magnetic_order": "none"}, "notes_on_the_results": {"notes": ["Every transition is moved up by 0.62 eV, which makes the least direct gap 2.84 eV, as in HSE06. That is also its band gap.", "The transition across r²SCAN+rVV10's least direct gap, at the zone-boundary point k = (0.5, 0, 0), is forbidden or nearly so: its Kane energy 2|p|²/m is under 0.01 eV. The first transition at that point whose mean Kane energy is 1 eV or more lies 1.00 eV higher.", "Some polarisation reaches 1 per μm at 2.86 eV, but from 3.57 to 3.80 eV none does, and only at 4.00 eV do they all. The first polarisation lies at 38° from c and the last at 42° from b, 47° apart. In between, the strongest absorption falls back to 0.00 per μm, at 3.70 eV.", "Up to 10 eV, the mean ε₂, smoothed by 0.1 eV, has peaks of 3.6 at 3.1 eV, 5.6 at 4.5 eV, 2.7 at 5.3 eV and 3.1 at 7.2 eV.", "The mean indices, the absorption, its onsets and the efficiency are from n and k averaged over the three principal polarisations, whose permittivities are the eigenvalues of the complex tensor. The electronic permittivity is the mean of those eigenvalues in the static limit, and so needn't be the mean index squared.", "Sunlight (AM1.5G) offers 2.8 mA/cm² above the band gap of 2.84 eV, of which a film 500 nm thick on a mirror, with no reflection at its front, absorbs 2.3. With only the radiative loss of a perfect absorber with that gap, a film's efficiency would be 5.3%.", "The remaining notes are on the crystal's structure and ground state.", "Its volume ends 6% smaller than in the measured structure from which it began. The calculation leaves out thermal and zero-point expansion."]}, "run_times": {"this_property": ["HSE06 single point with band energies (62 atoms, 18 k-points, bands at 6 k-points): 30 s on 32 vCPUs (Intel Xeon).", "r²SCAN+rVV10 single point with independent-particle optics (62 atoms, 40 k-points, 223 bands, k·p interpolation between the k-points): 76 s on 16 vCPUs (Intel Xeon).", "r²SCAN+rVV10 single point with independent-particle optics (62 atoms, 40 k-points, 1 k-point for the optics, 78 empty bands): 33 s on 16 vCPUs (Intel Xeon).", "Together these used 45 vCPU-minutes."]}}